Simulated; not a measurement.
{"formula": "In2CrCl4", "space_group": "I4/mmm", "property": "Bader charges", "method": {"name": "r²SCAN+U+rVV10 (U = 1 eV on Cr), with Bader's analysis of the density", "program": "our DFT code", "known_error": "In our tests on over 100 crystals, our DFT code's and VASP's mean charges of an element differed by 0.01 e in the median, and by about 0.3 e at most, in perchlorates, where our DFT code's match a calculation with all the electrons."}, "notes": ["A Bader charge is not an oxidation state: in a salt it's usually smaller, and in an alloy it also counts how the atoms share the space.", "Our own script averages the atoms' charges, and gives any maximum of the density on a bond between two like atoms of a non-metal or metalloid to those atoms.", "Electrons between the atoms, as in an electride, count as an atom's unless the density has a maximum there.", "The remaining notes are on the crystal's structure and ground state.", "r²SCAN+U+rVV10 can choose the wrong magnetic order, or give one to a crystal that really has none."], "caution": "The crystal's structure or ground state is in some doubt; see the notes after the results.", "structure": {"cell": {"a": 4.963, "c": 15.374}, "sites": [["In", "4e", 0, 0, 0.3599], ["Cr", "2a", 0, 0, 0], ["Cl", "4c", 0, 0.5, 0], ["Cl", "4e", 0, 0, 0.1574]], "relaxed_in": "r²SCAN+U+rVV10 (U = 1 eV on Cr)", "starting_structure": "a calculated one from the Alexandria database"}, "values": {"mean_charges_e": {"In": 0.83, "Cr": 1.37, "Cl": -0.76}, "mean_basin_volumes_Å3": {"In": 31.0, "Cr": 10.7, "Cl": 28.9}}, "ground_state": {"method": "r²SCAN+U+rVV10", "program": "our DFT code", "energy_above_hull_meV_per_atom": 42, "magnetic_order": "ferromagnetic", "kind_of_order_is_decided_in_this_method": false}, "notes_on_the_results": {"notes": ["The remaining notes are on the crystal's structure and ground state.", "The magnetic order is undecided, since the lowest states are too close to rank with confidence.", "The Cr ions lie on a symmetry axis and, by a rough count from the net moment, may have their d level partly filled, and no run started from a Jahn–Teller distortion that alternates from ion to ion. So r²SCAN+U+rVV10 could have missed a gap that needs such a distortion, or an order of the orbitals or charges.", "The crystal comes out as a metal with its U, which suits insulators: a U favours moments, and an order of charges or orbitals that would open a gap can be missed."]}, "run_times": {"this_property": ["Our DFT code, r²SCAN+U+rVV10 single point with Bader charges (7 atoms, 512 k-points, spin-polarised): 20 s on 16 vCPUs (Intel Xeon)."]}}